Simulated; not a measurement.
{"formula": "YMn2Al2C", "space_group": "P4/mmm", "property": "orbital make-up of the electronic states", "method": {"name": "r²SCAN, with Löwdin's projections of the states", "program": "our DFT code", "known_error": "In our tests on 61 crystals, our DFT code and VASP agreed within 0.05 eV on a centre and 1 point on a share nine times in ten, but another choice of orbitals often changes a share by 10 to 60% of itself, and typically moves a centre by 0.1 eV, or by 0.3 for an early metal's d and 0.7 for a metal's p."}, "notes": ["Our DFT code projects the states on free atoms' orbitals, made orthogonal by Löwdin's method, and our own script averages over energy, so counts and shares are approximate.", "A shell's centre is the mean energy of the middle 80% of its filled states, over all its element's atoms, and its marks are the means around their 10% and 90% points. Its count includes its share of the bonds, so a formally empty shell has one too.", "Energies are from the Fermi level, and states are counted down to −12 eV, or −17 for Y 4d, Al 3p and C 2p. A shell may have gaps between its marks, so its centre is a mean and needn't be a level. Weight in a distant band can pull a mark far out, and the centre too.", "Densities of states are of both spins, and are converged to about 5%, except beside narrow peaks and in dips. Those at the Fermi level are averaged over about 0.1 eV, so beside a steep edge they take in its tail.", "The rest of the states lies in shells that aren't named, such as most elements' outer s, or in no orbital, as between the atoms. Most metals' empty p shells aren't projected on, so their neighbours' counts and shares take in part of that weight.", "The d shell of Y is wide enough to take in part of the neighbours' states, so its weight in the filled states and at the Fermi level can be too high.", "The remaining notes are on the crystal's structure and ground state.", "r²SCAN can give a metal moments that are too large, or that the real one lacks, and can choose the wrong order."], "values": {"filled_shells": {"Y 4d": {"electrons_per_atom": 2.2, "centre_eV": -2.34, "lower_mark_eV": -6.4, "upper_mark_eV": -0.4}, "Mn 3d": {"electrons_per_atom": 5.7, "centre_eV": -2.66, "lower_mark_eV": -4.8, "upper_mark_eV": -0.7}, "Al 3p": {"electrons_per_atom": 2.4, "centre_eV": -2.8, "lower_mark_eV": -6.3, "upper_mark_eV": -0.8}, "C 2p": {"electrons_per_atom": 3.3, "centre_eV": -4.01, "lower_mark_eV": -6.0, "upper_mark_eV": -1.8}}, "states_at_the_fermi_level_per_eV_per_atom": 0.36, "mean_states_per_eV_per_atom_in_ranges_from_the_fermi_level": {"−1.5 to 0 eV": 0.6, "−0.3 to 0 eV": 0.43, "0 to 0.3 eV": 0.31, "0 to 1.5 eV": 0.53}, "shares_at_the_fermi_level_percent": {"Mn 3d": 48, "Y 4d": 20, "Al 3p": 14, "C 2p": 8, "the rest": 10}, "states_at_the_fermi_level_per_eV_per_atom_of_its_element": {"Y 4d": 0.43, "Mn 3d": 0.52, "Al 3p": 0.15, "C 2p": 0.17}}, "structure": {"cell": {"a": 4.021, "c": 5.651}, "sites": [["Y", "1a", 0, 0, 0], ["Mn", "2e", 0, 0.5, 0.5], ["Al", "2h", 0.5, 0.5, 0.2234], ["C", "1b", 0, 0, 0.5]], "relaxed_in": "r²SCAN", "starting_structure": "a calculated one from the Alexandria database"}, "ground_state": {"method": "r²SCAN", "program": "our DFT code", "energy_above_hull_meV_per_atom": 101, "magnetic_order": "antiferromagnetic"}, "notes_on_the_results": {"notes": ["Within 1.5 eV of the Fermi level the density of states, per eV and atom and averaged over about 0.1 eV, is highest (0.76) at −0.65 eV. Within 1.5 eV of the Fermi level it is lowest (0.30) at +0.15 eV."]}, "run_times": {"this_property": ["Our DFT code, r²SCAN single point with density of states (12 atoms, 324 k-points, 1,536-point k-mesh for the density of states, spin-polarised): 13 s on 16 vCPUs (AMD EPYC)."]}}